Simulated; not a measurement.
{"material": "amorphous SiO₂/largely crystalline HfO₂ with an oxide layer of Sr", "family": "dipole layers between amorphous silica and largely crystalline hafnia", "design": {"dopant": "Sr", "codopant": null, "share": 50}, "added_cations_1e14_per_cm2": {"Sr": 7.26}, "method": "Learned potentials made this structure. NEP89 quenched the two films, and PET-MAD relaxed them, and then, with every mass set to 25 u, melted the middle of the stack at 5000 K, held it at 3200 K for 4.5 ps, cooled it to 1400 K in 9 ps and then to 100 K, and relaxed it. r²SCAN at 500 eV (PAW, Γ point, dipole correction) then relaxed it for up to 12 steps, towards 0.12 eV/Å. Atoms tagged 0 stayed where the potentials put them, and those tagged 2 moved as one body. The undoped stacks' and crystalline oxides' values were calculated beforehand in the DFT code, with the same PAW files. A threshold shift is the vacuum step of a blank, which is the same stack with a layer of HfO₂, less this stack's.", "check_against_measurements": "This method missed its check: for six elements, differences between mean shifts were 0.32 V off, where 0.25 was allowed and predicting no change gives 0.44. That supports a large change's direction, and not its size. The other quantities are unchecked. Measured with Sr alone, in other stacks: the most negative of five caps of unknown dose (Kirsch et al., Applied Physics Letters, 2008), whose shifts were 0.25 to 0.6 V in size (Sivasubramani et al., VLSI Symposium 2007).", "limits": "There is no silicon channel, gate metal or fixed charge, and the layer was put at the interface by hand. The potentials have no explicit long-range electrostatics. PET-MAD's energies favour large dipoles more than r²SCAN's do, so it probably exaggerates differences between layers. The slab's free faces can set its gap. The melt's height is fixed by an assumed volume for each oxide, which the added thickness mostly repeats.", "note": "This is one small glass. Its step scatters from glass to glass by 0.6 to 1.2 V, depending on the layer, so only the mean of many is a prediction. A state's shares are as the DFT code divides it among the atoms, and another division would give other shares.", "zero_of_the_shifts": "The blank only adds HfO₂ to HfO₂, which should shift nothing, yet its vacuum step lies 0.26 ± 0.05 V from that of the stack with no layer, for an unknown cause. So the zero of these shifts is unsure by about that much, and those from the blank were mostly more negative than the measured ones.", "threshold_shift_of_all_cells_V": {"mean": -1.185, "standard_error": 0.085, "cells": 127, "mean_from_the_stack_with_no_layer": -0.909}, "r2SCAN": {"vacuum_step_hafnia_less_silica_eV": 1.047, "slab_gap_eV": 3.065, "highest_filled_state_shares": {"O": 0.95, "Si": 0.0, "Hf": 0.05, "Sr": 0.0}, "lowest_empty_state_shares": {"O": 0.69, "Si": 0.23, "Hf": 0.0, "Sr": 0.08}, "threshold_shift_V": -2.971, "largest_force_left_eV_per_angstrom": 0.12, "dopants": {"Sr": {"effective_coordination_number": 4.87, "oxygen_bond_angstrom": 2.515, "share_of_its_oxygens_on_Si": 0.54, "share_of_its_oxygens_on_Hf": 0.57}}, "Si_O_Si_bridges": 43, "oxygens_on_one_Si": 11, "O_O_bonds": 0}, "structure_from_the_learned_potentials": {"cell_angstrom": [10.5, 10.5, 29.0], "elements": "O O O O O Si O Si O O O O Si O Si O Si O Si O O O O Si O Si Si Si O Si O O O Si O Si Si O Si Si O O Si O O Si O Si O O O O O O O Si Si O O O O Si O O O O O O Si O O Si O O O O Hf O Hf Hf Hf Hf O O O O O O O Hf O O O O O O Hf O Hf Hf O O O O O O Hf O O O O Hf O Hf O O O Hf O Hf O O O O Hf O O O O O Hf Hf Hf O O Hf Hf O O Hf O Hf Hf Hf Sr O Sr Sr O Sr O O O O Sr Sr Sr Sr O O", "tags": "1110100010101001100111111110100100011111110100100011001110100000010000101121112222212122212111212212111121221121212122222211221222121111121121121111111111111111", "positions_angstrom": [[4.669, 1.744, 10.205], [0.417, 0.08, 14.116], [2.85, 5.353, 14.356], [7.817, 4.798, 7.97], [10.05, 3.34, 12.18], [1.522, 1.25, 6.22], [5.402, 3.393, 7.713], [4.64, 0.647, 6.351], [8.176, 7.293, 12.282], [2.52, 8.545, 5.4], [2.542, 2.988, 10.503], [1.077, 5.396, 6.7], [4.517, 0.322, 9.42], [9.558, 6.74, 7.932], [8.636, 4.002, 6.814], [9.43, 0.843, 9.028], [3.141, 8.03, 17.156], [3.071, 0.876, 6.106], [10.462, 2.067, 8.573], [7.907, 8.83, 18.087], [8.105, 2.175, 10.803], [7.889, 7.094, 9.721], [0.358, 5.835, 14.19], [8.766, 3.668, 11.233], [0.288, 2.791, 9.963], [0.668, 0.389, 12.59], [8.625, 8.053, 10.904], [1.106, 8.886, 6.117], [4.56, 3.15, 12.313], [4.436, 5.568, 5.718], [0.708, 10.421, 5.657], [2.396, 7.855, 10.002], [4.964, 9.688, 5.717], [10.241, 6.297, 6.512], [1.336, 2.779, 5.614], [7.131, 6.001, 12.767], [1.352, 8.121, 11.28], [9.838, 0.478, 11.726], [1.674, 5.627, 13.256], [8.806, 0.668, 10.514], [4.412, 4.51, 9.788], [9.125, 4.816, 10.079], [2.011, 4.146, 6.246], [8.147, 9.611, 10.6], [1.316, 8.785, 7.744], [4.153, 4.334, 8.198], [1.589, 9.617, 11.935], [5.995, 3.208, 6.189], [0.04, 7.7, 5.734], [4.352, 5.691, 7.339], [4.092, 6.814, 17.665], [7.783, 4.511, 12.245], [7.597, 3.036, 6.083], [9.241, 5.176, 5.845], [2.962, 10.273, 9.192], [1.142, 3.107, 11.401], [4.089, 3.182, 10.803], [9.753, 3.099, 7.555], [1.805, 7.117, 12.468], [5.626, 4.54, 5.324], [3.855, 8.33, 7.638], [4.02, 8.399, 6.009], [4.667, 7.1, 5.272], [5.421, 1.825, 5.585], [1.115, 1.322, 7.765], [5.139, 9.69, 10.355], [2.792, 3.655, 7.6], [5.012, 0.698, 7.935], [2.661, 8.774, 8.661], [3.067, 4.83, 5.204], [1.544, 1.727, 12.333], [8.626, 5.834, 8.9], [10.321, 9.576, 17.364], [5.723, 0.737, 20.15], [2.212, 2.082, 23.794], [6.675, 10.034, 15.506], [4.075, 10.012, 19.568], [5.836, 4.542, 17.872], [7.462, 8.479, 23.367], [2.21, 5.893, 22.272], [0.461, 8.48, 23.37], [0.462, 3.229, 23.369], [7.462, 7.006, 21.979], [0.772, 3.54, 15.605], [0.461, 9.731, 21.785], [4.333, 0.748, 17.959], [0.462, 1.758, 21.98], [5.712, 7.334, 23.793], [0.462, 4.481, 21.787], [5.803, 2.436, 18.291], [9.209, 9.773, 23.741], [1.919, 7.436, 16.267], [5.696, 5.839, 20.138], [8.851, 8.257, 15.748], [9.21, 2.082, 23.793], [0.713, 1.22, 18.43], [3.962, 8.479, 23.371], [7.46, 1.756, 21.979], [8.364, 10.206, 16.556], [5.711, 5.893, 22.271], [5.577, 8.759, 19.419], [2.283, 5.576, 20.044], [4.137, 8.962, 16.259], [10.37, 3.668, 19.02], [2.211, 7.332, 23.796], [9.257, 0.343, 19.963], [5.71, 0.644, 22.269], [9.211, 7.332, 23.795], [9.074, 5.824, 20.202], [0.141, 5.854, 17.413], [3.959, 4.479, 21.788], [0.637, 9.829, 19.293], [7.461, 9.73, 21.784], [4.14, 5.161, 18.932], [3.959, 9.729, 21.786], [5.69, 2.284, 16.281], [2.209, 9.774, 23.744], [2.21, 0.644, 22.27], [0.462, 7.007, 21.98], [9.211, 0.644, 22.268], [5.711, 2.083, 23.794], [5.71, 4.525, 23.746], [7.632, 3.115, 19.095], [2.742, 4.413, 17.538], [7.461, 3.228, 23.37], [3.961, 1.757, 21.981], [4.321, 3.178, 19.361], [3.961, 7.006, 21.983], [7.459, 4.48, 21.786], [2.208, 4.524, 23.746], [7.207, 9.876, 19.652], [9.212, 5.893, 22.271], [7.354, 5.103, 19.327], [2.602, 8.96, 18.439], [7.352, 0.762, 18.103], [9.326, 1.996, 18.525], [4.935, 0.378, 16.046], [9.211, 4.522, 23.743], [2.256, 0.321, 20.209], [1.635, 5.178, 16.146], [5.712, 9.774, 23.743], [0.377, 5.573, 19.426], [9.469, 7.566, 17.563], [3.961, 3.228, 23.371], [6.318, 7.333, 16.334], [9.214, 1.589, 16.534], [4.866, 3.916, 14.551], [5.232, 7.257, 10.131], [0.098, 7.811, 19.261], [3.927, 0.622, 12.443], [3.683, 1.006, 14.709], [1.641, 4.554, 12.078], [7.959, 6.222, 17.786], [7.065, 5.737, 14.365], [0.403, 8.245, 14.573], [9.208, 4.048, 14.592], [1.308, 1.307, 16.045], [2.044, 2.756, 19.762], [10.283, 7.982, 10.847], [5.73, 6.29, 12.096]]}, "structure_after_r2SCAN": {"cell_angstrom": [10.5, 10.5, 29.0], "elements": "O O O O O Si O Si O O O O Si O Si O Si O Si O O O O Si O Si Si Si O Si O O O Si O Si Si O Si Si O O Si O O Si O Si O O O O O O O Si Si O O O O Si O O O O O O Si O O Si O O O O Hf O Hf Hf Hf Hf O O O O O O O Hf O O O O O O Hf O Hf Hf O O O O O O Hf O O O O Hf O Hf O O O Hf O Hf O O O O Hf O O O O O Hf Hf Hf O O Hf Hf O O Hf O Hf Hf Hf Sr O Sr Sr O Sr O O O O Sr Sr Sr Sr O O", "tags": "1110100010101001100111111110100100011111110100100011001110100000010000101121112222212122212111212212111121221121212122222211221222121111121121121111111111111111", "positions_angstrom": [[4.673, 1.747, 10.189], [0.483, 0.175, 14.073], [2.912, 5.451, 14.17], [7.817, 4.798, 7.97], [10.085, 3.354, 12.149], [1.522, 1.25, 6.22], [5.402, 3.393, 7.713], [4.64, 0.647, 6.351], [8.203, 7.341, 12.233], [2.52, 8.545, 5.4], [2.571, 3.03, 10.445], [1.077, 5.396, 6.7], [4.503, 0.324, 9.418], [9.558, 6.74, 7.932], [8.636, 4.002, 6.814], [9.425, 0.86, 9.023], [3.368, 8.251, 16.955], [3.071, 0.876, 6.106], [10.462, 2.067, 8.573], [8.065, 9.07, 17.885], [8.107, 2.207, 10.799], [7.878, 7.108, 9.688], [0.384, 5.913, 14.09], [8.787, 3.694, 11.243], [0.315, 2.817, 9.925], [0.69, 0.451, 12.538], [8.621, 8.092, 10.856], [1.106, 8.886, 6.117], [4.606, 3.195, 12.275], [4.436, 5.568, 5.718], [0.708, 10.421, 5.657], [2.386, 7.853, 9.969], [4.964, 9.688, 5.717], [10.241, 6.297, 6.512], [1.336, 2.779, 5.614], [7.199, 6.046, 12.752], [1.331, 8.169, 11.218], [9.836, 0.51, 11.71], [1.676, 5.68, 13.147], [8.796, 0.7, 10.511], [4.44, 4.534, 9.773], [9.145, 4.832, 10.068], [2.011, 4.146, 6.246], [8.13, 9.649, 10.574], [1.316, 8.785, 7.744], [4.153, 4.334, 8.198], [1.567, 9.661, 11.863], [5.995, 3.208, 6.189], [0.04, 7.7, 5.734], [4.352, 5.691, 7.339], [4.314, 7.05, 17.501], [7.81, 4.55, 12.228], [7.597, 3.036, 6.083], [9.241, 5.176, 5.845], [2.952, 10.284, 9.164], [1.164, 3.148, 11.353], [4.111, 3.202, 10.784], [9.753, 3.099, 7.555], [1.807, 7.17, 12.375], [5.626, 4.54, 5.324], [3.855, 8.33, 7.638], [4.02, 8.399, 6.009], [4.667, 7.1, 5.272], [5.421, 1.825, 5.585], [1.115, 1.322, 7.765], [5.117, 9.676, 10.334], [2.792, 3.655, 7.6], [5.012, 0.698, 7.935], [2.661, 8.774, 8.661], [3.067, 4.83, 5.204], [1.585, 1.767, 12.258], [8.626, 5.834, 8.9], [10.483, 9.83, 17.184], [5.928, 1.006, 19.922], [2.419, 2.367, 23.579], [6.894, 10.295, 15.274], [4.271, 10.254, 19.377], [6.044, 4.76, 17.688], [7.669, 8.765, 23.152], [2.418, 6.179, 22.057], [0.669, 8.766, 23.155], [0.669, 3.515, 23.154], [7.669, 7.292, 21.764], [0.966, 3.697, 15.493], [0.668, 10.017, 21.57], [4.538, 0.991, 17.766], [0.67, 2.043, 21.764], [5.92, 7.62, 23.578], [0.669, 4.766, 21.572], [6.011, 2.674, 18.123], [9.417, 10.059, 23.525], [2.177, 7.621, 16.052], [5.918, 6.112, 19.923], [9.02, 8.459, 15.588], [9.418, 2.367, 23.578], [0.902, 1.474, 18.238], [4.17, 8.765, 23.155], [7.668, 2.042, 21.764], [8.57, 10.447, 16.347], [5.918, 6.178, 22.056], [5.777, 9.017, 19.244], [2.501, 5.841, 19.815], [4.379, 9.174, 16.058], [10.557, 3.93, 18.812], [2.418, 7.618, 23.58], [9.455, 0.605, 19.765], [5.918, 0.929, 22.054], [9.419, 7.618, 23.58], [9.268, 6.126, 19.99], [0.342, 6.107, 17.245], [4.167, 4.765, 21.573], [0.828, 10.086, 19.13], [7.668, 10.016, 21.568], [4.361, 5.402, 18.774], [4.167, 10.015, 21.571], [5.929, 2.502, 16.099], [2.416, 10.06, 23.528], [2.418, 0.93, 22.055], [0.669, 7.293, 21.765], [9.419, 0.93, 22.053], [5.918, 2.369, 23.579], [5.918, 4.81, 23.53], [7.843, 3.346, 18.904], [3.032, 4.605, 17.294], [7.668, 3.514, 23.155], [4.169, 2.043, 21.765], [4.526, 3.418, 19.184], [4.168, 7.291, 21.768], [7.666, 4.766, 21.571], [2.416, 4.81, 23.531], [7.404, 10.137, 19.457], [9.419, 6.179, 22.055], [7.569, 5.33, 19.154], [2.814, 9.214, 18.204], [7.573, 0.997, 17.891], [9.531, 2.244, 18.328], [5.157, 0.606, 15.893], [9.418, 4.808, 23.528], [2.46, 0.583, 19.991], [1.805, 5.351, 16.02], [5.919, 10.06, 23.527], [0.577, 5.831, 19.261], [9.627, 7.812, 17.424], [4.169, 3.514, 23.156], [6.513, 7.553, 16.196], [9.386, 1.874, 16.313], [4.995, 4.122, 14.506], [5.213, 7.24, 10.155], [0.316, 8.075, 19.073], [4.005, 0.686, 12.45], [3.816, 1.229, 14.645], [1.625, 4.629, 11.945], [8.151, 6.435, 17.597], [7.154, 5.83, 14.343], [0.558, 8.336, 14.468], [9.266, 4.089, 14.757], [1.523, 1.463, 15.903], [2.246, 3.009, 19.542], [10.274, 8.029, 10.757], [5.781, 6.302, 12.092]]}, "run_times": ["melt and quench of 2 cells with the learned potential PET-MAD, 64 runs (160 atoms): 2,060 to 5,392 s each on 4 vCPUs (AMD EPYC, Intel Xeon).", "r²SCAN relaxation, 127 runs (160 atoms): 83 to 706 s each on 16 vCPUs (AMD EPYC, Intel Xeon).", "HSE06 single point, 4 runs (160 atoms): 406 to 810 s each on 16 vCPUs (AMD EPYC, Intel Xeon)."]}